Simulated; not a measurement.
{"material": "P-3m1 ZrTe₂(0001) on P2₁/m MoTe₂(001)", "family": "joints between two conductors", "design": {"substrate": "MoTe2 P2_1/m", "film": "ZrTe2", "fit": 1}, "method": "One abrupt interface between two stoichiometric slabs in vacuum, at 0 K, with the film strained to the substrate. Indices are on the axes of each space group's standard setting. Each crystal was relaxed beforehand in r²SCAN+rVV10 in VASP. The learned potential PET-MAD ranked its faces and endings, and with D3 chose the arrangement, and but for magnetic metals and some other magnets set the film's thinning and inner displacements and each slab's far face, which DFT holds as they are. r²SCAN+rVV10 in our DFT code (PAW, 480 eV, dipole correction) relaxed up to 6 Å on each side of the interface, and the same atoms of each slab alone, for up to three pairs of endings. The values are those of the pair with the highest work of separation less the cost of its two cuts, which is the potential's less what the bare slabs gain in DFT.", "check_against_measurements": {"summary": "The works were compared with published values for 30 pairs. The 6 pairs of solid elements, whose values rest on estimated surface energies, were 0.27 J/m² off (root mean square), but the 24 of a metal on a carbide, nitride or boride, mostly measured as liquid drops and then raised by 28% (the median by which the solid metals' calculated surface energies exceed their liquids' measured surface tensions), were 1.3 J/m² too high on average, and their differences hardly beat predicting none (1.15 against 1.26 J/m²). The work functions of 41 faces, nearly all of elements, were 0.31 eV off, and 0.11 eV too low on average. Works between other compounds, and the distance, are unchecked. About a fifth of the library was added after this comparison: most of its magnets, ordered alloys and semimetals, every crystal of over 24 atoms, and those with Pr, Nd or a noble gas.", "properties": {"work of separation": {"bar": "missed, with an error in a change of 1.18 J/m², against a bar of 0.45 and 1.44 for predicting no change", "least_change_taken_as_resolved": "1.45 J/m²"}, "contact potential": {"bar": "missed, with an error in a change of 0.41 eV, against a bar of 0.30 and 0.82 for predicting no change", "least_change_taken_as_resolved": "0.45 eV"}}}, "warnings": ["Nothing tests how far the two crystals would react in time, or whether this interface could be grown. Other faces, endings or oxygen contents can give very different values."], "caution": "Some of these results are doubtful; see the notes after them.", "substrate": {"formula": "MoTe2", "space_group": "P2_1/m", "lattice_lengths_A": [6.331, 3.497, 14.167], "face": "(001)", "cells_in_the_ending": 1, "outer_planes_before_relaxing": "Te, Te at 0.6 Å, Mo₂ at 2.1 Å", "on_the_relaxed_bare_face": "each element's outermost atom lies at a depth of 0.0 Å for Te and 1.9 Å for Mo", "bare_work_function_eV": 4.74}, "film": {"formula": "ZrTe2", "space_group": "P-3m1", "lattice_lengths_A": [3.989, 3.989, 6.779], "face": "(0001)", "cells_in_the_ending": 1, "outer_planes_before_relaxing": "Te, Zr at 1.8 Å", "on_the_relaxed_bare_face": "each element's outermost atom lies at a depth of 0.0 Å for Te and 1.8 Å for Zr", "note": "The lattice lengths are the unstrained crystal's, and the bare levels the strained film's.", "bare_work_function_eV": 4.98}, "fit": "10 cells of ZrTe₂(0001) on 6 of MoTe₂(001), with [1-100] along [010], in 132.8 Å² and 132 atoms; the film is strained by +1.2% and −4.8% in the plane and +1.6% along its normal", "values": {"work_of_separation_J_per_m2": 0.3, "shortest_distance_across_A": 3.8, "contact_potential_eV": 0.24}, "standard_errors": {"contact_potential_eV": 0.01, "shortest_distance_across_A": 0.01}, "definitions": {"work_of_separation_J_per_m2": "The energy to part the interface into two relaxed slabs, with the film still strained.", "shortest_distance_across_A": "The shortest distance between an atom of the substrate and one of the film.", "contact_potential_eV": "The film's work function less the substrate's, on the bare faces that join.", "standard_errors": "Rough allowances for tied endings, a field in a slab, charge in r²SCAN's bands or a semimetal's gap on the k-mesh. They aren't statistical, and leave out the method's own error."}, "search": ["the learned potential PET-MAD, with D3's dispersion, relaxed 32 placings of 2 pairs of endings, and has a work of separation of 0.36 J/m² for this one", "MoTe₂ ends, before relaxing and in one cell of its face, in Te, Te at 0.6 Å, Mo₂ at 2.1 Å", "ZrTe₂ ends, before relaxing and in one cell of its face, in Te, Zr at 1.8 Å"], "other_endings": ["in the same DFT with MoTe₂ ending in another arrangement of the same planes, which ranks 0.00 J/m² behind: contact potential +0.22 eV and work of separation 0.30 J/m², with a bare work function of 4.76 eV for MoTe₂ and Te–Te nearest across (its joined cell's furthest atom, of Te, moved 0.21 Å)", "another pair of endings ties with the first, in this ranking or in the potential's alone, so its values could have come first"], "bonding": "shortest distance across 3.80 Å (Te–Te, the film's atom first); contacts within 1.17 times their covalent radii and 0.7 Å of both atoms' shortest: none", "structure": {"cell_A": [[6.995, 0.0, 0.0], [0.0, 18.992, 0.0], [0.0, 0.0, 38.4]], "symbols": "Te Te Mo Mo Te Te Te Te Mo Mo Te Te Te Te Mo Mo Te Te Te Te Mo Mo Te Te Te Te Mo Mo Te Te Te Te Mo Mo Te Te Te Te Mo Mo Te Te Te Te Mo Mo Te Te Te Te Mo Mo Te Te Te Te Mo Mo Te Te Te Te Mo Mo Te Te Te Te Mo Mo Te Te Te Zr Te Te Zr Te Te Zr Te Te Zr Te Te Zr Te Te Zr Te Te Zr Te Te Zr Te Te Zr Te Te Zr Te Te Zr Te Te Zr Te Te Zr Te Te Zr Te Te Zr Te Te Zr Te Te Zr Te Te Zr Te Te Zr Te Te Zr Te", "substrate_atoms": 72, "positions_from_the_learned_potential_A": [[2.62, 3.63, 6.84], [0.87, 0.44, 7.41], [0.88, 4.3, 8.79], [2.62, 2.01, 8.99], [2.62, 5.86, 10.34], [0.87, 2.67, 10.94], [0.88, 6.32, 13.75], [2.62, 3.18, 14.38], [2.61, 5.66, 15.71], [0.86, 1.61, 15.91], [0.88, 4.08, 17.29], [2.63, 0.96, 17.85], [2.62, 9.96, 6.84], [0.87, 6.77, 7.41], [0.88, 10.63, 8.79], [2.62, 8.34, 8.99], [2.62, 12.19, 10.34], [0.87, 9.0, 10.94], [0.88, 12.65, 13.76], [2.63, 9.52, 14.38], [2.62, 12.0, 15.72], [0.87, 7.94, 15.9], [0.88, 10.42, 17.29], [2.61, 7.28, 17.86], [2.62, 16.29, 6.84], [0.87, 13.1, 7.41], [0.88, 16.96, 8.79], [2.62, 14.67, 8.99], [2.62, 18.52, 10.34], [0.87, 15.33, 10.94], [0.88, 18.97, 13.77], [2.62, 15.85, 14.39], [2.64, 18.33, 15.72], [0.86, 14.27, 15.92], [0.88, 16.75, 17.25], [2.63, 13.61, 17.86], [6.12, 3.63, 6.84], [4.37, 0.44, 7.41], [4.37, 4.3, 8.79], [6.12, 2.01, 8.99], [6.11, 5.86, 10.34], [4.37, 2.67, 10.94], [4.38, 6.31, 13.76], [6.13, 3.19, 14.37], [6.14, 5.66, 15.71], [4.39, 1.61, 15.9], [4.38, 4.09, 17.26], [6.12, 0.95, 17.87], [6.12, 9.96, 6.84], [4.37, 6.77, 7.41], [4.37, 10.63, 8.79], [6.12, 8.34, 8.99], [6.11, 12.19, 10.34], [4.37, 9.0, 10.94], [4.37, 12.65, 13.77], [6.12, 9.52, 14.37], [6.13, 11.99, 15.72], [4.38, 7.94, 15.91], [4.38, 10.41, 17.27], [6.13, 7.28, 17.86], [6.12, 16.29, 6.84], [4.37, 13.1, 7.41], [4.37, 16.96, 8.79], [6.12, 14.67, 8.99], [6.11, 18.52, 10.34], [4.37, 15.33, 10.94], [4.37, 18.97, 13.75], [6.12, 15.85, 14.38], [6.11, 18.33, 15.72], [4.38, 14.27, 15.92], [4.38, 16.75, 17.3], [6.12, 13.61, 17.88], [3.41, 1.53, 31.56], [2.2, 18.62, 29.76], [4.5, 18.62, 27.96], [3.28, 1.54, 24.71], [2.08, 18.61, 22.91], [4.38, 18.62, 21.1], [3.41, 5.33, 31.56], [2.2, 3.42, 29.76], [4.5, 3.43, 27.96], [3.29, 5.34, 24.71], [2.09, 3.43, 22.91], [4.38, 3.42, 21.1], [6.9, 3.43, 31.56], [5.7, 1.52, 29.76], [1.0, 1.53, 27.96], [6.78, 3.43, 24.71], [5.57, 1.53, 22.91], [0.88, 1.54, 21.14], [3.41, 9.13, 31.56], [2.2, 7.22, 29.76], [4.5, 7.23, 27.96], [3.29, 9.13, 24.71], [2.07, 7.22, 22.92], [4.37, 7.23, 21.15], [6.9, 7.23, 31.56], [5.7, 5.32, 29.76], [1.0, 5.33, 27.96], [6.78, 7.24, 24.71], [5.59, 5.32, 22.91], [0.88, 5.34, 21.1], [3.41, 12.93, 31.56], [2.2, 11.02, 29.76], [4.5, 11.03, 27.96], [3.28, 12.93, 24.71], [2.09, 11.01, 22.91], [4.38, 11.04, 21.1], [6.9, 11.03, 31.56], [5.7, 9.12, 29.76], [1.0, 9.13, 27.96], [6.79, 11.04, 24.71], [5.58, 9.14, 22.91], [0.88, 9.13, 21.1], [3.41, 16.73, 31.56], [2.2, 14.82, 29.76], [4.5, 14.83, 27.96], [3.29, 16.73, 24.71], [2.08, 14.82, 22.91], [4.38, 14.84, 21.11], [6.9, 14.83, 31.56], [5.7, 12.92, 29.76], [1.0, 12.93, 27.96], [6.78, 14.83, 24.71], [5.57, 12.93, 22.91], [0.88, 12.91, 21.13], [6.9, 18.62, 31.56], [5.7, 16.72, 29.76], [1.0, 16.72, 27.96], [6.78, 18.63, 24.71], [5.59, 16.72, 22.91], [0.88, 16.73, 21.1]], "relaxed_positions_A": [[2.62, 3.63, 6.84], [0.87, 0.44, 7.41], [0.88, 4.3, 8.79], [2.62, 2.01, 8.99], [2.62, 5.86, 10.34], [0.87, 2.67, 10.94], [0.87, 6.19, 13.82], [2.62, 3.07, 14.43], [2.61, 5.56, 15.77], [0.87, 1.51, 15.96], [0.87, 3.99, 17.34], [2.63, 0.88, 17.9], [2.62, 9.96, 6.84], [0.87, 6.77, 7.41], [0.88, 10.63, 8.79], [2.62, 8.34, 8.99], [2.62, 12.19, 10.34], [0.87, 9.0, 10.94], [0.87, 12.52, 13.82], [2.63, 9.41, 14.43], [2.62, 11.89, 15.77], [0.87, 7.85, 15.95], [0.87, 10.33, 17.34], [2.61, 7.21, 17.9], [2.62, 16.29, 6.84], [0.87, 13.1, 7.41], [0.88, 16.96, 8.79], [2.62, 14.67, 8.99], [2.62, 18.52, 10.34], [0.87, 15.33, 10.94], [0.87, 18.85, 13.82], [2.62, 15.74, 14.44], [2.63, 18.22, 15.77], [0.87, 14.17, 15.96], [0.87, 16.65, 17.32], [2.63, 13.54, 17.9], [6.12, 3.63, 6.84], [4.37, 0.44, 7.41], [4.37, 4.3, 8.79], [6.12, 2.01, 8.99], [6.11, 5.86, 10.34], [4.37, 2.67, 10.94], [4.37, 6.19, 13.82], [6.12, 3.07, 14.43], [6.13, 5.56, 15.77], [4.38, 1.51, 15.95], [4.37, 4.0, 17.32], [6.12, 0.88, 17.91], [6.12, 9.96, 6.84], [4.37, 6.77, 7.41], [4.37, 10.63, 8.79], [6.12, 8.34, 8.99], [6.11, 12.19, 10.34], [4.37, 9.0, 10.94], [4.37, 12.52, 13.82], [6.12, 9.41, 14.43], [6.12, 11.89, 15.77], [4.38, 7.84, 15.96], [4.37, 10.32, 17.32], [6.13, 7.21, 17.91], [6.12, 16.29, 6.84], [4.37, 13.1, 7.41], [4.37, 16.96, 8.79], [6.12, 14.67, 8.99], [6.11, 18.52, 10.34], [4.37, 15.33, 10.94], [4.37, 18.85, 13.82], [6.12, 15.74, 14.43], [6.11, 18.22, 15.77], [4.38, 14.18, 15.95], [4.37, 16.65, 17.34], [6.11, 13.54, 17.91], [3.39, 1.53, 31.65], [2.18, 18.62, 29.84], [4.48, 18.62, 28.04], [3.28, 1.53, 24.85], [2.08, 18.61, 23.05], [4.36, 18.61, 21.25], [3.39, 5.33, 31.65], [2.18, 3.42, 29.84], [4.48, 3.43, 28.04], [3.29, 5.33, 24.85], [2.08, 3.43, 23.06], [4.37, 3.42, 21.24], [6.88, 3.43, 31.65], [5.68, 1.52, 29.84], [0.98, 1.53, 28.04], [6.79, 3.43, 24.85], [5.57, 1.53, 23.06], [0.86, 1.54, 21.27], [3.39, 9.13, 31.65], [2.18, 7.22, 29.84], [4.48, 7.23, 28.04], [3.29, 9.13, 24.85], [2.07, 7.22, 23.07], [4.36, 7.22, 21.28], [6.88, 7.23, 31.65], [5.68, 5.32, 29.84], [0.98, 5.33, 28.04], [6.78, 7.23, 24.85], [5.58, 5.32, 23.05], [0.87, 5.33, 21.24], [3.39, 12.93, 31.65], [2.18, 11.02, 29.84], [4.48, 11.03, 28.04], [3.28, 12.93, 24.85], [2.08, 11.01, 23.05], [4.37, 11.03, 21.24], [6.88, 11.03, 31.65], [5.68, 9.12, 29.84], [0.98, 9.13, 28.04], [6.79, 11.02, 24.85], [5.58, 9.13, 23.05], [0.87, 9.12, 21.24], [3.39, 16.73, 31.65], [2.18, 14.82, 29.84], [4.48, 14.82, 28.04], [3.29, 16.72, 24.85], [2.08, 14.82, 23.05], [4.36, 14.83, 21.25], [6.88, 14.83, 31.65], [5.68, 12.92, 29.84], [0.98, 12.93, 28.04], [6.78, 14.82, 24.85], [5.57, 12.92, 23.06], [0.86, 12.91, 21.27], [6.88, 18.62, 31.65], [5.68, 16.72, 29.84], [0.98, 16.72, 28.04], [6.78, 18.62, 24.85], [5.58, 16.72, 23.05], [0.87, 16.72, 21.24]], "largest_force_eV_per_A": 0.068}, "notes_on_the_results": {"warnings": ["MoTe₂ has few states at its Fermi level, which its faces, strain or doping can therefore move, and it's calculated without spin–orbit coupling.", "ZrTe₂ has few states at its Fermi level, which its faces, strain or doping can therefore move, and it's calculated without spin–orbit coupling."]}, "run_times": ["structure search with the learned potential PET-MAD and D3 (132 atoms): 126 s on 16 vCPUs (AMD EPYC).", "r²SCAN+rVV10 relaxation of a slab in our DFT code, 5 runs (60 to 132 atoms): 29 to 679 s each on 16 vCPUs (AMD EPYC, Intel Xeon).", "r²SCAN+rVV10 single point of a slab in our DFT code, 2 runs (132 atoms): 320 to 554 s each on 60 vCPUs (Intel Xeon).", "r²SCAN+rVV10 single point of a slab in our DFT code, 3 runs (60 to 72 atoms): 168 to 255 s each on 16 vCPUs (AMD EPYC, Intel Xeon)."]}